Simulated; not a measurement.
{"material": "amorphous SiO₂/largely crystalline HfO₂ with an oxide layer of 50% Gd and 50% Ge", "family": "dipole layers between amorphous silica and largely crystalline hafnia", "design": {"dopant": "Ge", "codopant": "Gd", "share": 50}, "added_cations_1e14_per_cm2": {"Gd": 3.63, "Ge": 3.63}, "method": "Learned potentials made this structure. NEP89 quenched the two films, and PET-MAD relaxed them, and then, with every mass set to 25 u, melted the middle of the stack at 5000 K, held it at 3200 K for 4.5 ps, cooled it to 1400 K in 9 ps and then to 100 K, and relaxed it. r²SCAN in VASP at 420 eV (PAW, Γ point, dipole correction) then relaxed it for up to 12 steps, towards 0.12 eV/Å. Atoms tagged 0 stayed where the potentials put them, and those tagged 2 moved as one body. A threshold shift is the vacuum step of a blank, which is the same stack with a layer of HfO₂, less this stack's. The learned potential is poor for open 4f shells, so it melted Y in place of Gd, and only the DFT relaxation tells the two apart. There Gd is trivalent, with its 4f electrons held in the core, so their levels are left out of the gap. Our DFT code has no PAW file of Eu, Gd or Yb with 4f in the core, so VASP calculated these cells. The undoped ones are our DFT code's.", "check_against_measurements": "This method missed its check: for six elements, differences between mean shifts were 0.32 V off, where 0.25 was allowed and predicting no change gives 0.44. That supports a large change's direction, and not its size. The other quantities are unchecked. Measured with Gd alone, in other stacks: about −0.35 V from a cap of unknown dose, though +0.11 V without the gate's silicon overlayer (Caraveo-Frescas et al., Applied Physics Letters, 2012). No measured shift was compared for Ge.", "limits": "There is no silicon channel, gate metal or fixed charge, and the layer was put at the interface by hand. The potentials have no explicit long-range electrostatics. PET-MAD's energies favour large dipoles more than r²SCAN's do, so it probably exaggerates differences between layers. The slab's free faces can set its gap. The melt's height is fixed by an assumed volume for each oxide, which the added thickness mostly repeats.", "note": "This is one small glass. Its step scatters from glass to glass by 0.6 to 1.2 V, depending on the layer, so only the mean of many is a prediction. A state's shares are of its weight inside VASP's PAW spheres, and another division would give other shares.", "zero_of_the_shifts": "The blank only adds HfO₂ to HfO₂, which should shift nothing, yet its vacuum step lies 0.26 ± 0.05 V from that of the stack with no layer, for an unknown cause. So the zero of these shifts is unsure by about that much, and those from the blank were mostly more negative than the measured ones.", "threshold_shift_of_all_cells_V": {"mean": -0.28, "standard_error": 0.069, "cells": 125, "mean_from_the_stack_with_no_layer": -0.024}, "r2SCAN": {"vacuum_step_hafnia_less_silica_eV": -0.056, "slab_gap_eV": 3.263, "highest_filled_state_shares": {"O": 0.94, "Si": 0.0, "Hf": 0.06, "Ge": 0.0, "Gd": 0.0}, "lowest_empty_state_shares": {"O": 0.48, "Si": 0.02, "Hf": 0.1, "Ge": 0.33, "Gd": 0.07}, "threshold_shift_V": -1.468, "largest_force_left_eV_per_angstrom": 0.223, "dopants": {"Gd": {"effective_coordination_number": 5.06, "oxygen_bond_angstrom": 2.275, "share_of_its_oxygens_on_Si": 0.61, "share_of_its_oxygens_on_Hf": 0.44}, "Ge": {"effective_coordination_number": 4.13, "oxygen_bond_angstrom": 1.787, "share_of_its_oxygens_on_Si": 0.36, "share_of_its_oxygens_on_Hf": 0.43}}, "Si_O_Si_bridges": 40, "oxygens_on_one_Si": 16, "O_O_bonds": 0}, "structure_from_the_learned_potentials": {"cell_angstrom": [10.5, 10.5, 29.0], "elements": "O Si Si O O O Si O O O O Si O Si Si O Si Si O O O Si Si O O O O O O O O O Si O O O Si Si O O O Si O O O O Si O Si O Si O O O O Si O O Si Si O O Si Si O O Si O Si O O O Hf O O Hf O O Hf O O O Hf Hf Hf O O Hf O O Hf O O Hf O O O Hf O O O O O O Hf Hf O O O O O O O O O O O Hf Hf O O O O O O Hf Hf O O Hf O O Hf Hf Hf O O O O Hf O Hf Hf Hf O O Ge O Ge O O O O Ge O O O O O O O Gd Gd Ge Gd Gd", "tags": "1101111001111010111110111011011110010100000000110000011001111100100100001221221122211221221112221111111221112112122212211121221222112222211112211111111111111111111111", "positions_angstrom": [[1.544, 2.676, 9.587], [1.857, 8.231, 9.34], [0.545, 3.571, 8.736], [0.2, 2.854, 11.967], [10.106, 4.372, 9.75], [7.214, 8.299, 12.449], [5.289, 1.029, 11.975], [4.433, 6.752, 5.15], [5.133, 9.379, 5.645], [6.118, 9.455, 10.087], [4.84, 5.497, 9.398], [9.674, 5.656, 10.591], [2.506, 6.923, 12.459], [8.955, 9.348, 6.786], [8.526, 2.165, 16.172], [5.259, 4.156, 5.205], [1.145, 7.758, 12.177], [3.931, 5.641, 15.734], [10.393, 7.756, 13.178], [5.15, 1.373, 10.357], [8.467, 5.476, 11.624], [8.358, 6.497, 8.04], [2.71, 10.103, 11.45], [6.738, 0.342, 12.184], [4.956, 2.273, 13.002], [4.256, 7.725, 7.587], [9.091, 6.686, 9.479], [2.543, 3.941, 12.941], [6.817, 6.023, 7.963], [1.897, 9.249, 12.558], [8.616, 9.635, 10.605], [10.433, 5.074, 16.794], [6.003, 0.413, 9.318], [9.848, 2.943, 7.762], [9.446, 10.3, 8.0], [4.478, 4.299, 14.948], [4.066, 5.213, 5.584], [0.805, 1.897, 10.825], [5.896, 3.523, 7.616], [5.955, 1.586, 5.69], [10.474, 4.151, 5.473], [6.244, 3.152, 6.07], [1.408, 8.662, 7.823], [2.59, 8.597, 5.582], [10.284, 9.016, 5.86], [8.441, 7.936, 7.36], [7.266, 4.383, 11.52], [10.088, 1.132, 10.142], [6.064, 0.06, 6.304], [7.864, 3.404, 5.883], [1.165, 8.214, 6.29], [2.559, 4.74, 5.136], [1.379, 4.453, 7.639], [7.51, 1.038, 9.203], [1.998, 1.029, 11.42], [1.242, 4.994, 6.087], [0.971, 6.608, 6.119], [2.573, 6.758, 9.23], [7.177, 9.464, 11.369], [8.921, 0.268, 9.468], [7.452, 1.569, 15.113], [6.966, 4.155, 9.932], [9.262, 3.897, 6.548], [3.867, 6.323, 8.376], [2.818, 9.404, 9.982], [5.434, 0.229, 7.804], [4.122, 8.143, 5.989], [0.78, 8.022, 10.55], [6.134, 4.733, 8.677], [9.126, 5.378, 7.19], [7.634, 10.082, 6.147], [3.843, 5.244, 7.182], [3.765, 8.043, 17.892], [5.56, 7.626, 22.048], [5.559, 10.35, 21.854], [9.197, 9.388, 17.128], [9.06, 7.626, 22.046], [7.312, 5.14, 23.809], [2.144, 5.25, 19.693], [9.08, 3.171, 19.218], [9.062, 10.349, 21.854], [0.309, 2.699, 23.859], [9.06, 3.847, 23.436], [1.083, 0.882, 16.33], [6.046, 0.136, 16.236], [3.809, 5.14, 23.809], [9.058, 2.375, 22.046], [5.65, 5.754, 19.221], [3.809, 7.948, 23.861], [7.31, 2.698, 23.864], [9.048, 1.166, 19.409], [0.224, 5.854, 20.077], [10.159, 2.424, 16.003], [9.061, 9.096, 23.438], [0.31, 7.948, 23.86], [0.311, 10.391, 23.811], [7.976, 3.718, 16.174], [4.226, 2.316, 18.462], [7.69, 3.105, 12.375], [5.485, 3.842, 18.894], [10.002, 7.548, 16.676], [2.063, 2.812, 15.751], [2.18, 5.511, 15.802], [0.309, 5.141, 23.809], [2.061, 3.846, 23.435], [8.954, 5.026, 19.739], [3.866, 6.196, 20.1], [8.133, 9.58, 18.956], [7.31, 10.389, 23.811], [2.425, 0.485, 14.891], [2.231, 8.219, 16.225], [9.062, 5.1, 21.851], [2.8, 9.042, 19.241], [2.061, 10.349, 21.854], [5.561, 5.1, 21.853], [5.561, 2.375, 22.048], [7.257, 1.117, 20.274], [5.561, 3.847, 23.436], [7.31, 6.511, 22.335], [4.957, 0.268, 14.599], [8.337, 1.146, 17.418], [3.705, 1.263, 20.151], [2.061, 2.374, 22.046], [7.999, 6.06, 15.014], [3.81, 2.699, 23.862], [3.81, 1.26, 22.337], [3.778, 2.008, 14.744], [7.311, 7.948, 23.863], [2.059, 5.1, 21.852], [2.06, 9.096, 23.436], [8.001, 5.756, 18.013], [7.559, 9.249, 15.942], [0.309, 6.51, 22.335], [5.561, 9.096, 23.438], [0.309, 1.26, 22.336], [2.06, 7.626, 22.044], [3.81, 10.39, 23.812], [10.174, 10.174, 15.597], [0.351, 1.25, 20.29], [2.0, 0.266, 19.583], [2.7, 3.666, 18.779], [7.309, 1.26, 22.337], [3.81, 6.511, 22.335], [6.294, 9.844, 19.703], [0.484, 5.73, 11.608], [5.554, 0.435, 18.274], [0.853, 4.033, 15.639], [6.043, 4.999, 12.398], [1.152, 6.896, 16.69], [4.652, 9.125, 16.486], [0.175, 0.005, 18.137], [4.505, 6.052, 17.216], [1.982, 6.641, 18.21], [8.626, 5.379, 16.453], [4.145, 10.327, 12.184], [0.072, 4.549, 14.17], [4.213, 6.803, 14.64], [5.529, 8.024, 18.98], [4.825, 2.049, 16.431], [2.53, 1.093, 17.81], [7.303, 6.111, 20.277], [4.004, 5.509, 12.782], [3.509, 9.032, 14.499], [0.887, 4.306, 12.63], [6.692, 3.537, 14.16], [8.517, 7.996, 14.1]]}, "structure_after_r2SCAN": {"cell_angstrom": [10.5, 10.5, 29.0], "elements": "O Si Si O O O Si O O O O Si O Si Si O Si Si O O O Si Si O O O O O O O O O Si O O O Si Si O O O Si O O O O Si O Si O Si O O O O Si O O Si Si O O Si Si O O Si O Si O O O Hf O O Hf O O Hf O O O Hf Hf Hf O O Hf O O Hf O O Hf O O O Hf O O O O O O Hf Hf O O O O O O O O O O O Hf Hf O O O O O O Hf Hf O O Hf O O Hf Hf Hf O O O O Hf O Hf Hf Hf O O Ge O Ge O O O O Ge O O O O O O O Gd Gd Ge Gd Gd", "tags": "1101111001111010111110111011011110010100000000110000011001111100100100001221221122211221221112221111111221112112122212211121221222112222211112211111111111111111111111", "positions_angstrom": [[1.519, 2.589, 9.499], [1.816, 8.205, 9.331], [0.545, 3.571, 8.736], [0.226, 2.785, 11.872], [10.122, 4.374, 9.742], [7.061, 7.875, 12.154], [5.286, 0.695, 11.996], [4.433, 6.752, 5.15], [5.133, 9.379, 5.645], [6.131, 9.256, 9.914], [4.829, 5.495, 9.422], [9.667, 5.628, 10.619], [2.487, 7.209, 12.548], [8.955, 9.348, 6.786], [8.52, 1.683, 16.058], [5.259, 4.156, 5.205], [1.016, 7.847, 12.135], [3.924, 5.054, 15.532], [10.227, 7.658, 13.046], [5.146, 1.145, 10.402], [8.504, 5.332, 11.692], [8.358, 6.497, 8.04], [2.633, 10.082, 11.429], [6.718, -0.038, 12.132], [4.971, 1.893, 13.041], [4.256, 7.725, 7.587], [9.006, 6.63, 9.522], [2.613, 4.087, 12.605], [6.817, 6.023, 7.963], [1.534, 9.414, 12.393], [8.617, 9.421, 10.538], [10.482, 4.539, 16.713], [6.023, 0.291, 9.317], [9.848, 2.943, 7.762], [9.446, 10.3, 8.0], [4.483, 3.628, 15.006], [4.066, 5.213, 5.584], [0.873, 1.808, 10.782], [5.896, 3.523, 7.616], [5.955, 1.586, 5.69], [10.474, 4.151, 5.473], [6.244, 3.152, 6.07], [1.408, 8.662, 7.823], [2.59, 8.597, 5.582], [10.284, 9.016, 5.86], [8.441, 7.936, 7.36], [7.276, 4.243, 11.523], [10.191, 0.895, 10.211], [6.064, 0.06, 6.304], [7.864, 3.404, 5.883], [1.165, 8.214, 6.29], [2.559, 4.74, 5.136], [1.379, 4.453, 7.639], [7.535, 0.929, 9.287], [2.186, 1.111, 11.371], [1.242, 4.994, 6.087], [0.971, 6.608, 6.119], [2.598, 6.748, 9.266], [7.15, 9.156, 11.22], [8.953, 0.146, 9.513], [7.414, 1.156, 15.004], [6.981, 4.155, 9.912], [9.262, 3.897, 6.548], [3.867, 6.323, 8.376], [2.74, 9.386, 9.96], [5.434, 0.229, 7.804], [4.122, 8.143, 5.989], [0.703, 7.924, 10.474], [6.134, 4.733, 8.677], [9.126, 5.378, 7.19], [7.634, 10.082, 6.147], [3.843, 5.244, 7.182], [3.779, 7.456, 17.72], [5.527, 6.912, 21.91], [5.525, 9.635, 21.717], [9.239, 8.843, 16.93], [9.026, 6.911, 21.909], [7.278, 4.425, 23.672], [2.115, 4.643, 19.567], [9.081, 2.557, 19.076], [9.029, 9.635, 21.718], [0.276, 1.985, 23.722], [9.026, 3.132, 23.299], [1.088, 0.381, 16.215], [6.077, -0.416, 16.15], [3.775, 4.426, 23.672], [9.024, 1.661, 21.909], [5.608, 5.159, 19.105], [3.775, 7.234, 23.724], [7.276, 1.984, 23.727], [9.029, 0.559, 19.259], [0.194, 5.223, 19.965], [10.164, 1.936, 15.844], [9.028, 8.382, 23.3], [0.277, 7.234, 23.723], [0.277, 9.676, 23.674], [8.019, 3.242, 16.16], [4.209, 1.711, 18.412], [7.673, 2.902, 12.271], [5.437, 3.265, 18.728], [9.993, 6.969, 16.466], [2.056, 2.268, 15.526], [2.191, 4.947, 15.646], [0.275, 4.426, 23.672], [2.027, 3.132, 23.298], [8.933, 4.403, 19.617], [3.835, 5.545, 19.998], [8.13, 8.978, 18.724], [7.276, 9.674, 23.674], [2.504, -0.049, 14.896], [2.257, 7.609, 16.096], [9.028, 4.385, 21.714], [2.772, 8.447, 19.039], [2.027, 9.634, 21.717], [5.527, 4.386, 21.716], [5.527, 1.661, 21.911], [7.259, 0.44, 20.141], [5.527, 3.132, 23.299], [7.276, 5.797, 22.198], [5.028, -0.243, 14.506], [8.362, 0.59, 17.256], [3.677, 0.615, 20.042], [2.027, 1.66, 21.909], [7.936, 5.459, 14.892], [3.776, 1.985, 23.725], [3.776, 0.545, 22.2], [3.881, 1.486, 14.778], [7.277, 7.233, 23.726], [2.025, 4.385, 21.716], [2.027, 8.381, 23.3], [8.068, 5.284, 17.929], [7.593, 8.727, 15.737], [0.275, 5.796, 22.198], [5.527, 8.382, 23.3], [0.275, 0.546, 22.199], [2.026, 6.912, 21.907], [3.776, 9.676, 23.675], [10.222, 9.684, 15.461], [0.309, 0.565, 20.162], [1.978, -0.355, 19.44], [2.669, 3.049, 18.69], [7.275, 0.546, 22.2], [3.776, 5.797, 22.198], [6.323, 9.175, 19.563], [0.515, 5.703, 11.588], [5.553, -0.234, 18.185], [0.851, 3.505, 15.51], [6.035, 4.823, 12.395], [1.159, 6.289, 16.568], [4.707, 8.538, 16.334], [0.183, -0.576, 17.977], [4.476, 5.527, 17.02], [1.979, 6.044, 18.098], [8.681, 4.918, 16.366], [4.084, 10.028, 12.15], [0.097, 4.237, 14.101], [4.238, 6.175, 14.39], [5.508, 7.377, 18.846], [4.872, 1.418, 16.451], [2.512, 0.561, 17.712], [7.259, 5.428, 20.159], [4.001, 5.612, 12.197], [3.497, 8.53, 14.394], [0.903, 4.239, 12.545], [6.673, 3.26, 14.157], [8.291, 7.434, 13.894]]}, "run_times": ["melt and quench of 2 cells with the learned potential PET-MAD, 64 runs (166 atoms): 2,104 to 4,694 s each on 4 vCPUs (AMD EPYC, Intel Xeon).", "r²SCAN relaxation in VASP, 128 runs (166 atoms): 551 to 18,823 s each on 16 vCPUs (AMD EPYC, Intel Xeon).", "HSE06 single point in VASP, 4 runs (166 atoms): 1,430 to 2,333 s each on 16 vCPUs (AMD EPYC, Intel Xeon)."]}